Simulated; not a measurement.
{"series": "Selective deposition: each inhibitor on bare cubic TaN(100), distorted", "what_changes": "the inhibitor", "about": "These values are gathered from the members' own records, and the series may have further members that aren't given here. A pair of members is compared in the methods that have both. The methods disagree on it if two put it in opposite orders, each by more than any stated margin, and it's otherwise too close to tell if one is within that margin. Signs are counted likewise. A percentage is null where the mean size is within the margin. Agreement between methods doesn't show that they're right.", "quantities": [{"quantity": "the whole molecule's adsorption energy, in eV", "methods_and_checks": ["Plane-wave PAW DFT on slabs in the DFT code. Learned potentials proposed the structures, r²SCAN+rVV10 converged them, and any other method is a single point on those. Energies have no zero-point terms. The fastest of the searched reactions is taken for each member, by transition-state theory at 250 °C and 10 Pa, so its sort can change along the series. No rate can exceed the gas's collisions with a site. A star marks what is bound to the surface, and an amorphous face is one small patch, whose sites may not be typical. A product can fall back until its by-product leaves, or until a further step uses it up, which is assumed to take a second. An H atom that splits off an arriving molecule on a metal is assumed not to return. This method's transition states missed our check against measurements: r²SCAN+rVV10 put 18 of 19, mostly of small molecules on silicon and metals, lower against the gas than experiments do, and was off by 0.38 eV on average (76% of their mean size, or 3.7 decades in a rate at 250 °C), and rev-vdW-DF2 by 0.30 eV (59%). A second check judged r²SCAN+rVV10's mean errors by pass marks that we fixed beforehand. Its measurements are mostly of small molecules, and its desorptions mostly of weakly bound ones, near 200 K. The 55 free-energy barriers to desorption from metals were 22% off, mostly too high, which passes, but is no better than guessing one value for all (rev-vdW-DF2 was 30% off, mostly too low, and misses). Without Au and Ag r²SCAN+rVV10's error is 32%, which would miss. The 31 on bare oxides and graphite were 18% off, which passes (rev-vdW-DF2 was 29% off, and misses). The 20 prefactors of desorption were 1.5 decades off, mostly too high, which only just passes, but is no better than guessing one value for all. The 16 free-energy barriers to a first reaction on metals were 26% off, mostly too low, which misses (rev-vdW-DF2 was 26% off, mostly too low, and misses). The 14 free-energy barriers to a layer's decomposition on metals were 51% off, mostly too high, which misses, and is no better than guessing one value for all (rev-vdW-DF2 was 50% off, and misses). The worst was four times too high, in a perfect layer that left its fragments no free site, and 3 more layers gave no value. The 10 chances that a precursor reacts at a collision were 4.2 decades off, too high in 8, which misses, and is no better than guessing one value for all (rev-vdW-DF2 was 4.0 decades off, too high in 8, and misses). About half of those references are our estimates from the dose that saturates a face, whereas the calculation is for its best site. The 12 chances that H₂ or CH₄ reacts at a collision with a metal were 1.6 decades off, too high in 12, which passes (rev-vdW-DF2 was 1.0 decades off, too high in 10, and passes). The 43 full layers' densities were 27% off, which misses. On metals the outcome was right for 42 of 43 molecules that react on heating, and 18 of 27 that leave whole, which misses. Another 5 of its slowest cases hadn't ended. No rate was checked for a precursor of Mo, Ru or Hf, on a native oxide, or for any precursor on a layer. These are calculated steps on ideal slabs, and no forecast of whether or where a film grows, even where the methods agree. A rule that we built on such steps called 22 of 50 published cases of selective deposition rightly (44%), where always saying “no selectivity” gets 25. Our TaN(100) has only three planes, which may be too few. "], "members": [{"member": "AcOH [acetic acid]", "r²SCAN+rVV10": -1.8, "rev-vdW-DF2": -1.46, "optB88-vdW": -1.62}, {"member": "BuPO₃H₂ [butylphosphonic acid]", "note": "The bound molecule's P has become five-fold, by a covalent bond to the face's N. The binding includes that addition, and no barrier to it was searched for.", "r²SCAN+rVV10": -2.79, "optB88-vdW": -2.55}, {"member": "BuSH [butanethiol]", "r²SCAN+rVV10": -1.38, "rev-vdW-DF2": -1.22, "optB88-vdW": -1.32}, {"member": "EtOH [ethanol]", "r²SCAN+rVV10": -1.29, "rev-vdW-DF2": -1.09, "optB88-vdW": -1.18}, {"member": "Si(nPr)(OMe)₃ [trimethoxy(propyl)silane]", "r²SCAN+rVV10": -3.26, "rev-vdW-DF2": -2.81, "optB88-vdW": -3.03}, {"member": "SiMe₃(NMe₂) [(dimethylamino)trimethylsilane]", "r²SCAN+rVV10": -1.44, "rev-vdW-DF2": -1.11, "optB88-vdW": -1.23}, {"member": "aniline", "r²SCAN+rVV10": -2.37, "rev-vdW-DF2": -2.13, "optB88-vdW": -2.14}, {"member": "hexyne [3-hexyne]", "r²SCAN+rVV10": -2.47, "rev-vdW-DF2": -2.07, "optB88-vdW": -2.24}, {"member": "pyridine", "r²SCAN+rVV10": -2.55, "rev-vdW-DF2": -2.22, "optB88-vdW": -2.27}]}, {"quantity": "the energy of the fastest reaction's top, from the reactants, in eV", "methods_and_checks": ["Plane-wave PAW DFT on slabs in the DFT code. Learned potentials proposed the structures, r²SCAN+rVV10 converged them, and any other method is a single point on those. Energies have no zero-point terms. The fastest of the searched reactions is taken for each member, by transition-state theory at 250 °C and 10 Pa, so its sort can change along the series. No rate can exceed the gas's collisions with a site. A star marks what is bound to the surface, and an amorphous face is one small patch, whose sites may not be typical. A product can fall back until its by-product leaves, or until a further step uses it up, which is assumed to take a second. An H atom that splits off an arriving molecule on a metal is assumed not to return. This method's transition states missed our check against measurements: r²SCAN+rVV10 put 18 of 19, mostly of small molecules on silicon and metals, lower against the gas than experiments do, and was off by 0.38 eV on average (76% of their mean size, or 3.7 decades in a rate at 250 °C), and rev-vdW-DF2 by 0.30 eV (59%). A second check judged r²SCAN+rVV10's mean errors by pass marks that we fixed beforehand. Its measurements are mostly of small molecules, and its desorptions mostly of weakly bound ones, near 200 K. The 55 free-energy barriers to desorption from metals were 22% off, mostly too high, which passes, but is no better than guessing one value for all (rev-vdW-DF2 was 30% off, mostly too low, and misses). Without Au and Ag r²SCAN+rVV10's error is 32%, which would miss. The 31 on bare oxides and graphite were 18% off, which passes (rev-vdW-DF2 was 29% off, and misses). The 20 prefactors of desorption were 1.5 decades off, mostly too high, which only just passes, but is no better than guessing one value for all. The 16 free-energy barriers to a first reaction on metals were 26% off, mostly too low, which misses (rev-vdW-DF2 was 26% off, mostly too low, and misses). The 14 free-energy barriers to a layer's decomposition on metals were 51% off, mostly too high, which misses, and is no better than guessing one value for all (rev-vdW-DF2 was 50% off, and misses). The worst was four times too high, in a perfect layer that left its fragments no free site, and 3 more layers gave no value. The 10 chances that a precursor reacts at a collision were 4.2 decades off, too high in 8, which misses, and is no better than guessing one value for all (rev-vdW-DF2 was 4.0 decades off, too high in 8, and misses). About half of those references are our estimates from the dose that saturates a face, whereas the calculation is for its best site. The 12 chances that H₂ or CH₄ reacts at a collision with a metal were 1.6 decades off, too high in 12, which passes (rev-vdW-DF2 was 1.0 decades off, too high in 10, and passes). The 43 full layers' densities were 27% off, which misses. On metals the outcome was right for 42 of 43 molecules that react on heating, and 18 of 27 that leave whole, which misses. Another 5 of its slowest cases hadn't ended. No rate was checked for a precursor of Mo, Ru or Hf, on a native oxide, or for any precursor on a layer. These are calculated steps on ideal slabs, and no forecast of whether or where a film grows, even where the methods agree. A rule that we built on such steps called 22 of 50 published cases of selective deposition rightly (44%), where always saying “no selectivity” gets 25. Our TaN(100) has only three planes, which may be too few. "], "members": [{"member": "BuPO₃H₂ [butylphosphonic acid]", "note": "BuPO₃H₂ → O₂P(OH)Bu* + H*, by O–H scission, with the H going to the face's N. A path with no barrier was found. The bound molecule's P has become five-fold, by a covalent bond to the face's N. The binding includes that addition, and no barrier to it was searched for."}, {"member": "BuSH [butanethiol]", "note": "BuSH → SBu* + H*, by S–H scission, on the face's metal atoms.", "r²SCAN+rVV10": -1.2, "rev-vdW-DF2": -1.08, "optB88-vdW": -1.16}, {"member": "EtOH [ethanol]", "note": "EtOH → OEt* + H*, by O–H scission, on the face's metal atoms.", "r²SCAN+rVV10": -0.48, "rev-vdW-DF2": -0.38, "optB88-vdW": -0.45}, {"member": "Si(nPr)(OMe)₃ [trimethoxy(propyl)silane]", "note": "Si(nPr)(OMe)₃ → C₆H₁₅O₃Si* + H*, by C–H scission, on the face's metal atoms.", "r²SCAN+rVV10": -2.07, "rev-vdW-DF2": -1.57, "optB88-vdW": -1.69}, {"member": "SiMe₃(NMe₂) [(dimethylamino)trimethylsilane]", "note": "SiMe₃(NMe₂) → C₅H₁₄NSi* + H*, by C–H scission, on the face's metal atoms.", "r²SCAN+rVV10": -0.72, "rev-vdW-DF2": -0.38, "optB88-vdW": -0.49}, {"member": "aniline", "note": "aniline → C₆H₆N* + H*, by C–H scission, on the face's metal atoms.", "r²SCAN+rVV10": -1.07, "rev-vdW-DF2": -0.8, "optB88-vdW": -0.88}, {"member": "hexyne [3-hexyne]", "note": "hexyne → C₆H₉* + H*, by C–H scission, on the face's metal atoms.", "r²SCAN+rVV10": -1.36, "rev-vdW-DF2": -0.9, "optB88-vdW": -1.03}, {"member": "pyridine", "note": "pyridine → C₅H₄N* + H*, by C–H scission, on the face's metal atoms.", "r²SCAN+rVV10": -1.19, "rev-vdW-DF2": -0.95, "optB88-vdW": -1.05}]}, {"quantity": "the fastest reaction's effective free-energy barrier G at 250 °C and 10 Pa, in eV, such that its rate for a site is (kT/h) exp(−G/kT)"}, {"quantity": "the fastest reaction's barrier from the bound molecule, in eV"}]}